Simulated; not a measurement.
{"formula": "Ag2TcBr6", "space_group": "R-3", "property": "relaxed structure and formation energy", "method": {"name": "r²SCAN+rVV10", "program": "dft", "known_error": "On layered crystals in our tests, it missed measured formation enthalpies by 0.08 eV per atom and volumes by 1.9% on average. Its competing phases and elements may have used any of our builds. Put on one zero, their energies agreed within 0.13 meV per atom in nine of ten, but about one magnetic run in fifty ended in another state."}, "notes": ["A learned potential took the relaxation's first steps, and DFT finished it. No distortion of lower symmetry was looked for, except any that an order of spins or orbitals brings, so the crystal may be unstable against one.", "The hull is built from a list of measured and predicted phases of these elements, in the same method. Most of those were relaxed by a learned potential and then loosely by DFT, which in a few left the potential's cell as it was.", "In our tests the cohesive energies of 22 transition metals missed by 0.4 eV per atom on average, and a compound carries its elements' errors in proportion.", "The density takes Tc's mass number as 98.", "The formation energy is relative to fcc Ag, hcp Tc and solid Br₂.", "Our list of phases has no other structure of this formula, so none was compared.", "Technetium has no stable isotope, so this crystal is radioactive.", "Its gap is called direct or indirect in the zone of the magnetic cell, which is twice as large as the crystal's primitive cell and folds its bands.", "Without a U, the gap in r²SCAN+rVV10 of a compound with moments on an open d shell can be several times too narrow.", "r²SCAN+rVV10 can choose the wrong magnetic order, or give one to a crystal that really has none."], "caution": "Some of these results are doubtful; see the notes after them.", "structure": {"cell": {"a": 6.854, "c": 17.69}, "sites": [["Ag", "6c", 0, 0, 0.3045], ["Tc", "3a", 0, 0, 0], ["Br", "18f", 0.0324, 0.3139, 0.0833]], "relaxed_in": "r²SCAN+rVV10", "before_relaxation": {"source": "a calculated one, made by putting other elements into a structure from the Materials Project or the Crystallography Open Database and relaxing it with the learned potential PET-OMat", "space_group": "R-3", "cell": {"a": 7.057, "c": 19.204}, "sites": [["Ag", "6c", 0, 0, 0.3316], ["Tc", "3a", 0, 0, 0], ["Br", "18f", 0.0032, 0.2947, 0.0763]]}}, "values": {"formation_energy_eV_per_atom": -0.522, "energy_above_hull_meV_per_atom": 0, "cohesive_energy_eV_per_atom": 2.95, "band_gap_eV": 1.13, "gap_is_direct": false, "least_direct_gap_eV": 1.18, "density_g_per_cm3": 5.49, "volume_Å3_per_atom": 26.66, "magnetic_order": "antiferromagnetic", "kind_of_order_is_decided_in_this_method": true, "net_moment_μB_per_formula_unit": 0.0, "dimensions_of_bonding": 2, "is_polar": false, "nearest_neighbours_Å": {"Tc–Br": 2.52, "Ag–Br": 2.75}, "neighbours": {"Ag": "6 Br (3 at 2.75 and 3 at 3.01 Å) [AgBr₆ octahedron, angles 77 to 108°]", "Tc": "6 Br at 2.52 Å [TcBr₆ octahedron]", "Br": "1 Tc at 2.52 Å and 2 Ag at 2.75 and 3.01 Å"}, "shortest_distances_of_other_pairs_Å": {"Ag–Tc": 3.99}, "lowest_mixture_of_other_formulas": [{"formula": "TcBr4", "space_group": "Pbca", "share_of_atoms": 0.556, "formation_energy_eV_per_atom": -0.566, "structure_is_from": "the Materials Project"}, {"formula": "AgBr", "space_group": "Fm-3m", "share_of_atoms": 0.444, "formation_energy_eV_per_atom": -0.436, "structure_is_from": "the Materials Project"}], "energy_above_that_mixture_meV_per_atom": -14}, "notes_on_the_results": {"notes": ["The crystal's relaxation moved far from the starting structure.", "Through its 6 Br, Ag shares edges with 3 Ag and 3 Tc. Through its 6 Br, Tc shares edges with 6 Ag.", "The strongest bonds, judged by their lengths, form layers, and the shortest contact between those is Br–Br at 3.72 Å.", "The relaxed crystal is itself among the listed phases, one from our own calculations.", "A non-collinear magnetic order, of which none was calculated, is likely to be lower.", "In its magnetic order, a distortion shifts atoms by up to 0.01 Å, which is averaged out in the structure that is given."]}, "run_times": {"relaxation_and_ground_state": ["r²SCAN+rVV10 single point, 6 runs: from 5 s (9 atoms, 3×3×3 k-mesh, light settings) to 17 s (18 atoms, 16 k-points, spin-polarised, light settings) on 4 vCPUs, summing to 49 s.", "r²SCAN+rVV10 single point, 5 runs (18 atoms, spin-polarised, light settings): from 8 s (32 k-points) to 14 s (16 k-points) on 16 vCPUs, summing to 51 s.", "r²SCAN+rVV10 relaxation, 4 runs (spin-polarised): from 9 s (9 atoms, 98 k-points, 9 steps) to 67 s (18 atoms, 108 k-points, 4 steps) on 16 vCPUs, summing to 1.7 min.", "r²SCAN+rVV10 single point with band energies, 2 runs (18 atoms, 108 k-points, spin-polarised): 45 s (bands at 90 k-points) and 59 s (bands at 59 k-points) on 16 vCPUs (Intel Xeon).", "Together these used 72 vCPU-minutes."]}}